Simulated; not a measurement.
{"material": "amorphous HfSiO₄", "defect": "B in place of Si", "method": "These results are calculated by density functional theory, in the hybrid HSE06 unless a key names another functional. The film is modelled by 6 periodic cells, with no surface, which were chosen from 8 for a low energy, a wide gap and few dangling bonds. First the learned potential PET-MAD-S 1.6 quenched them from the melt at about 70 K/ps, with springs to keep hot anions from pairing. r²SCAN then aged each by keeping whichever of over 100 local disturbances lowered it, and r²SCAN+rVV10 relaxed it to zero stress. Plain r²SCAN then relaxed its atoms once more. Each site is a random Si atom of a cell. The film only relaxes about the defect, and isn't melted or annealed with it, so an impurity that was there during growth may be bonded otherwise. Our plane-wave PAW DFT code relaxed each charge at fixed volume and spin, first in r²SCAN (500 eV) from distorted starts and from the neighbouring charges' structures, and then in HSE06 (450 eV) from the best of those, at Γ. Spin–orbit coupling and zero-point motion are left out. Charged cells have Kumagai and Oba's correction, and vertical levels that of Gake et al., both in our own code, with the film's dielectric constants from perturbation theory in r²SCAN, at Γ in one to three of its cells.", "known_error": "In our tests, mostly on vacancies, H and main-group guests in oxides and nitrides, a site's thermodynamic level in HSE06 moved by 0.05 eV in VASP at the same structures (root mean square), by 0.2 in a cell four times as large, and by 0.2 with 60% more starts, which moved a mean of six sites by 0.1. Most hardly moved, and a few by 1 eV or more. Those starts moved HSE06's vertical levels by 0.4 eV, and formation energies in both HSE06 and r²SCAN by 0.2, apart from two sites in Si₃N₄. Where we compared them, HSE06's gaps of such cells lay from about 1.5 eV under measured ones (SiO₂ and AlN) to about 1 over (Nb₂O₅), so whether a level near an edge is in a real film's gap isn't settled.", "check_against_measurements": "In HSE06, eleven vertical levels in amorphous oxides were 0.9 eV from measured absorption, photoemission and detrapping energies (root mean square), which misses our bar of 0.6, though an absorption also has the attraction that these leave out. The error in a change was 1.2 eV, against 2.1 for predicting none. HSE06's thermodynamic levels in two silicate glasses failed against redox potentials in melts: under 80% of pairs were in order, and changes were worse than predicting none. A melt compensates each charge and these cells don't, and the errors follow the defect's charge, by about 1 eV for each unit.", "definitions": "A level is the Fermi level at which two relaxed charges are equal in energy, whatever barrier lies between them. A vertical level keeps the atoms of its first charge, and has no attraction between electron and hole. Each method's edges are its own highest filled and lowest empty levels of the same cell with nothing added. They can be tail states, and they and the film's own traps can lie on the miscoordinated atoms that a fast quench leaves. U is the level at which a charge gains an electron less that at which it loses one. It is given only at sites where every carrier is on or beside the defect, and the spin on the B changes in both steps with no bond between anions made or broken, so its mean needn't be the difference of the mean levels. A carrier counts as spread if under about half of it lies in a sphere of 15 atoms' volume. So small a cell can't hold a shallow, hydrogen-like state. A state with no unpaired electron is spin-restricted. Each method has its own state of each charge, which is the lowest that it found, except that one with a spread carrier has to be 0.7 eV lower to count, and one with a carrier trapped elsewhere 0.5 eV. Charges that weren't tried can be lower, as the film itself can trap further carriers. A bond is any contact within 0.45 Å of the covalent radii's sum that no third atom bridges at over 80°. Formation energies have the Fermi level at the method's own valence edge, and exchange atoms with α-rhombohedral B and Si. They leave out what the glass itself gained, where undoing the defect shows a gain. If the B held all the change, its formal valence would be the charge plus 4. An atom's spin or share is that in its Voronoi cell.", "charges_tried": ["0", "−1"], "site": "4 of 6", "place_angstrom": [4.22, 3.85, 3.33], "bonds_of_the_Si_that_was_there_in_r2scan": "O at 1.62, O at 1.62, O at 1.63, O at 1.65 Å", "the_host_cells_atoms_by_number_of_bonds_in_r2scan": {"Hf": {"5": 4, "6": 9, "7": 5}, "O": {"2": 37, "3": 33, "4": 2}, "Si": {"4": 18}}, "structure_before_relaxing_made_from_the_r2scan_host": {"lattice_angstrom": [[11.671, 0.136, -0.065], [0.136, 11.793, 0.113], [-0.066, 0.114, 11.023]], "positions_angstrom": {"Hf1": [11.41, 11.2, 8.56], "Hf2": [4.65, 9.94, 5.41], "Hf3": [6.62, 8.73, 2.95], "Hf4": [5.67, 0.86, 3.98], "Hf5": [9.27, 8.8, 1.05], "Hf6": [10.23, 3.2, 1.16], "Hf7": [3.83, 8.27, 1.97], "Hf8": [5.29, 6.45, 5.55], "Hf9": [5.61, 5.52, 9.22], "Hf10": [6.31, 8.98, 8.08], "Hf11": [10.28, 2.3, 8.36], "Hf12": [6.39, 11.01, 0.47], "Hf13": [8.24, 10.66, 5.15], "Hf14": [5.71, 2.35, 0.66], "Hf15": [7.97, 11.83, 8.65], "Hf16": [9.15, 7.39, 5.7], "Hf17": [7.79, 4.68, 6.71], "Hf18": [9.25, 2.15, 4.93], "O19": [7.54, 10.64, 6.95], "O20": [0.67, 1.09, 8.43], "O21": [11.48, 3.58, 7.49], "O22": [1.17, 6.86, 9.68], "O23": [1.81, 2.32, 6.34], "O24": [0.93, 4.69, 5.54], "O25": [10.71, 7.82, 8.32], "O26": [3.38, 10.98, 4.02], "O27": [9.76, 3.53, 10.1], "O28": [8.96, 8.13, 10.3], "O29": [9.8, 1.26, 1.34], "O30": [9.29, 5.88, 3.7], "O31": [0.27, 10.84, 6.74], "O32": [4.72, 10.29, 7.57], "O33": [9.98, 5.2, 1.3], "O34": [6.14, 0.87, 2.03], "O35": [3.28, 0.73, 7.89], "O36": [2.2, 9.01, 2.75], "O37": [5.1, 0.8, 10.74], "O38": [0.75, 9.47, 9.25], "O39": [7.55, 3.04, 0.27], "O40": [1.28, 7.79, 7.23], "O41": [2.63, 3.85, 2.88], "O42": [7.49, 4.55, 8.91], "O43": [5.82, 8.44, 6.19], "O44": [0.48, 3.04, 1.47], "O45": [7.77, 3.82, 4.8], "O46": [8.24, 8.19, 7.69], "O47": [6.71, 10.28, 9.63], "O48": [8.19, 11.91, 10.83], "O49": [2.85, 3.02, 0.34], "O50": [10.01, 11.86, 4.85], "O51": [3.21, 7.4, 0.32], "O52": [4.95, 3.49, 9.88], "O53": [6.02, 0.78, 8.04], "O54": [11.15, 2.63, 5.03], "O55": [9.58, 10.19, 8.83], "O56": [1.72, 5.28, 0.78], "O57": [2.62, 9.2, 5.48], "O58": [9.0, 2.96, 6.75], "O59": [11.02, 7.04, 5.2], "O60": [4.76, 8.36, 3.94], "O61": [8.16, 2.05, 8.95], "O62": [5.77, 5.23, 7.15], "O63": [3.35, 5.34, 9.81], "O64": [4.64, 2.51, 4.15], "O65": [10.49, 0.72, 9.95], "O66": [5.55, 7.44, 8.97], "O67": [5.17, 9.63, 1.46], "O68": [9.67, 0.57, 7.51], "O69": [6.45, 5.68, 0.0], "O70": [5.45, 6.95, 2.13], "O71": [7.2, 4.95, 2.42], "O72": [1.85, 6.92, 4.72], "O73": [10.32, 10.45, 0.78], "O74": [4.59, 5.15, 4.21], "O75": [0.56, 10.4, 4.23], "O76": [7.75, 9.99, 1.79], "O77": [9.26, 3.27, 3.03], "O78": [0.17, 5.55, 3.18], "O79": [9.28, 5.81, 6.89], "O80": [6.27, 10.54, 4.17], "O81": [7.31, 6.32, 5.37], "O82": [7.77, 7.42, 1.72], "O83": [2.49, 3.04, 8.75], "O84": [10.49, 7.73, 2.14], "O85": [10.0, 9.55, 5.61], "O86": [8.04, 8.71, 4.37], "O87": [7.51, 0.94, 4.7], "O88": [4.97, 3.69, 1.9], "O89": [4.8, 0.22, 5.76], "O90": [3.67, 6.99, 6.59], "Si91": [9.37, 8.56, 8.81], "Si92": [6.72, 6.18, 1.47], "Si93": [3.33, 3.66, 9.94], "Si94": [0.61, 7.98, 8.66], "Si95": [10.43, 6.18, 2.49], "Si96": [9.82, 11.92, 0.34], "Si97": [11.12, 10.73, 5.34], "Si98": [4.7, 0.16, 7.4], "Si99": [2.11, 9.98, 4.02], "Si100": [0.49, 3.26, 6.1], "Si101": [2.05, 1.76, 7.84], "Si102": [0.53, 5.99, 4.7], "Si103": [2.3, 6.34, 10.68], "Si104": [8.12, 3.38, 9.85], "Si105": [1.89, 3.8, 1.45], "Si106": [8.33, 4.56, 3.47], "Si107": [2.34, 7.66, 6.06], "B108": [4.22, 3.85, 3.33]}}, "gap_in_hse06_ev": 5.93, "gap_in_r2scan_ev": 4.77, "levels": [{"charges": "0/−1", "above_valence_edge_in_hse06_ev": 1.38, "below_conduction_edge_in_hse06_ev": 4.56, "above_valence_edge_in_r2scan_ev": 0.55, "notes_on_hse06": ["Here the spin changes on the atoms beside the B, and hardly on the B itself."]}], "vertical_levels": [{"from_charge": "0", "to_charge": "−1", "above_valence_edge_in_hse06_ev": 4.04, "below_conduction_edge_in_hse06_ev": 1.89}], "states_in_hse06": [{"charge": "0", "unpaired_electrons": 1, "carriers": "on or beside the defect", "lowest_of_the_charges_tried_at_fermi_levels": "below 1.38 eV", "formation_energy_in_r2scan_ev": 4.15, "bonds_of_the_added_B": "O at 1.41, O at 1.45, O at 1.49, O at 1.57 Å", "atoms_with_most_spin": [{"atom": "O64", "spin": 0.68, "from_the_added_atom_angstrom": 1.5, "bonds": "B at 1.49, Hf at 2.10 Å"}, {"atom": "O88", "spin": 0.31, "from_the_added_atom_angstrom": 1.6, "bonds": "B at 1.57, Hf at 2.11, Hf at 2.31 Å"}], "other_minima": [{"uncorrected_energy_over_this_in_hse06_ev": 0.24, "unpaired_electrons": 1}, {"uncorrected_energy_over_this_in_hse06_ev": 0.54, "unpaired_electrons": 1}], "unpaired_electrons_tried_in_either_method": [1], "starts": {"HSE06": 4, "r²SCAN": 11}, "largest_force_ev_per_angstrom": 0.026, "relaxed_positions_of_atoms_that_moved_over_0.15_angstrom": {"Hf4": [5.67, 1.06, 3.9], "Hf6": [10.49, 3.15, 1.25], "Hf8": [5.29, 6.29, 5.58], "Hf14": [5.5, 2.28, 0.75], "O21": [11.44, 3.62, 7.63], "O23": [1.83, 2.52, 6.5], "O24": [0.8, 4.81, 5.68], "O27": [9.72, 3.43, 10.28], "O33": [10.11, 5.12, 1.29], "O34": [6.11, 0.7, 1.96], "O39": [7.32, 2.96, 0.29], "O41": [2.96, 4.03, 2.93], "O44": [0.78, 2.97, 1.58], "O49": [3.29, 3.1, 0.53], "O60": [4.71, 8.56, 3.84], "O64": [4.21, 2.48, 4.37], "O69": [6.28, 5.67, 0.1], "O74": [4.71, 4.89, 4.35], "O83": [2.38, 2.94, 9.05], "O88": [5.2, 2.99, 2.71], "Si100": [0.45, 3.36, 6.24], "Si105": [2.15, 3.82, 1.59], "B108": [4.21, 3.78, 3.64]}}, {"charge": "−1", "unpaired_electrons": 0, "lowest_of_the_charges_tried_at_fermi_levels": "above 1.38 eV", "formation_energy_in_r2scan_ev": 4.7, "correction_included_in_hse06_ev": 0.18, "bonds_of_the_added_B": "O at 1.43, O at 1.47, O at 1.54, O at 1.55 Å", "unpaired_electrons_tried_in_either_method": [0], "starts": {"HSE06": 1, "r²SCAN": 10}, "largest_force_ev_per_angstrom": 0.046, "relaxed_positions_of_atoms_that_moved_over_0.15_angstrom": {"Hf3": [6.72, 8.68, 2.82], "Hf4": [5.76, 0.96, 3.89], "Hf6": [10.41, 3.14, 1.24], "Hf8": [5.29, 6.32, 5.44], "Hf14": [5.44, 2.34, 0.91], "O21": [11.44, 3.6, 7.63], "O23": [1.81, 2.46, 6.46], "O24": [0.82, 4.8, 5.71], "O27": [9.64, 3.44, 10.27], "O32": [4.75, 10.4, 7.4], "O33": [10.12, 5.11, 1.29], "O34": [6.26, 0.73, 1.97], "O37": [4.99, 0.87, 10.84], "O39": [7.25, 2.96, 0.29], "O41": [2.89, 3.93, 2.9], "O44": [0.68, 2.93, 1.58], "O49": [3.11, 2.97, 0.47], "O64": [4.94, 2.63, 3.09], "O74": [4.75, 4.93, 4.12], "O82": [7.94, 7.51, 1.9], "O83": [2.4, 2.97, 8.95], "O84": [10.65, 7.67, 1.98], "O88": [4.89, 4.45, 1.69], "O89": [4.76, 0.44, 5.63], "O90": [3.67, 6.82, 6.49], "Si92": [6.08, 5.59, 1.53], "Si98": [4.71, 0.26, 7.26], "Si100": [0.45, 3.35, 6.24], "Si104": [7.99, 3.33, 9.96], "Si105": [2.06, 3.76, 1.55], "B108": [4.34, 4.05, 3.07]}}]}